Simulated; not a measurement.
{"formula": "CaAgZn2", "space_group": "Cmcm", "property": "Bader charges", "method": {"name": "r²SCAN, with Bader's analysis of the density", "program": "our DFT code", "known_error": "In our tests on over 100 crystals, our DFT code's and VASP's mean charges of an element differed by 0.01 e in the median, and by about 0.3 e at most, in perchlorates, where our DFT code's match a calculation with all the electrons."}, "notes": ["A Bader charge is not an oxidation state: in a salt it's usually smaller, and in an alloy it also counts how the atoms share the space.", "Our own script averages the atoms' charges, and gives any maximum of the density on a bond between two like atoms of a non-metal or metalloid to those atoms.", "Electrons between the atoms, as in an electride, count as an atom's unless the density has a maximum there."], "structure": {"cell": {"a": 4.6, "b": 10.04, "c": 6.829}, "sites": [["Ca", "4c", 0, 0.087, 0.25], ["Ag", "4c", 0, 0.7906, 0.25], ["Zn", "8f", 0, 0.3779, 0.0647]], "relaxed_in": "r²SCAN", "starting_structure": "a calculated one from the Alexandria database"}, "values": {"mean_charges_e": {"Ca": 1.38, "Ag": -0.8, "Zn": -0.29}, "mean_basin_volumes_Å3": {"Ca": 14.2, "Ag": 24.5, "Zn": 20.1}}, "ground_state": {"method": "r²SCAN", "program": "our DFT code", "energy_above_hull_meV_per_atom": 30, "magnetic_order": "none"}, "run_times": {"this_property": ["Our DFT code, r²SCAN single point with Bader charges (8 atoms, 576 k-points): 30 s on 4 vCPUs (AMD EPYC)."]}}